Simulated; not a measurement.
{"formula": "MnAl12", "space_group": "Im-3", "property": "Raman spectrum", "method": {"name": "harmonic modes at Γ, from force constants by displacements in r²SCAN", "program": "The DFT code, with our own scripts for the modes and their symmetries", "known_error": "In our tests on 8 metals, half of 23 measured Raman lines were met within 2.1%, but three were 13 to 15% off."}, "notes": ["The lines' areas aren't calculated.", "Scattering by magnons is left out.", "The k-points can move a metal's low modes far: in our tests a denser mesh raised one by half in one metal, and made a large imaginary one real in another.", "The remaining notes are on the crystal's structure and ground state.", "r²SCAN can give a metal moments that are too large, or that the real one lacks, and can choose the wrong order."], "caution": "Some of these results are doubtful; see the notes after them.", "structure": {"cell": {"a": 7.457}, "sites": [["Mn", "2a", 0, 0, 0], ["Al", "24g", 0, 0.1868, 0.3042]], "relaxed_in": "r²SCAN", "starting_structure": "a calculated one from the Materials Project"}, "values": {"lines_allowed_by_symmetry": 8, "strongest_line_cm-1": null, "strongest_line_percent_of_area": null, "strongest_line_efficiency_1e-9_per_cm_per_sr": null, "total_efficiency_1e-9_per_cm_per_sr": null, "lines": [{"frequency_cm-1": 168, "symmetry": "Tg", "kinetic_energy_and_motion": "Al 100%"}, {"frequency_cm-1": 190, "symmetry": "Tg", "kinetic_energy_and_motion": "Al 100%"}, {"frequency_cm-1": 197, "symmetry": "Eg", "kinetic_energy_and_motion": "Al 100%"}, {"frequency_cm-1": 201, "symmetry": "Ag", "kinetic_energy_and_motion": "Al 100%"}, {"frequency_cm-1": 230, "symmetry": "Tg", "kinetic_energy_and_motion": "Al 100%"}, {"frequency_cm-1": 334, "symmetry": "Eg", "kinetic_energy_and_motion": "Al 100%"}, {"frequency_cm-1": 344, "symmetry": "Tg", "kinetic_energy_and_motion": "Al 100%"}, {"frequency_cm-1": 366, "symmetry": "Ag", "kinetic_energy_and_motion": "Al 100%"}], "optical_modes_by_where_symmetry_allows_them": {"Raman": "2Ag + 2Eg + 4Tg", "infrared": "5Tu", "neither Raman nor infrared": "Au + Eu"}}, "ground_state": {"method": "r²SCAN", "program": "dft", "energy_above_hull_meV_per_atom": 3, "magnetic_order": "antiferromagnetic"}, "notes_on_the_results": {"notes": ["In r²SCAN the crystal has no gap, so any laser would be in resonance.", "A separate calculation of its harmonic spectrum, by frozen waves, found no imaginary mode at its own wavevectors."]}, "run_times": {"this_property": ["r²SCAN finite-difference Γ-point phonons with their ground state (26 atoms, 250 k-points, spin-polarised): 11 min on 16 vCPUs (AMD EPYC)."]}}